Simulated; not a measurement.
{"formula": "BiInO3", "space_group": "R3c", "property": "lattice thermal conductivity", "of": {"temperature_K": 600}, "method": {"name": "the phonons' Boltzmann equation with three-phonon, four-phonon and isotope scattering, and wave-like tunnelling between branches, on forces from r²SCAN", "program": "The DFT code, phono3py 4.13 and FourPhonon 1.3, with our own scripts for the force constants", "known_error": "In our tests near 300 K, some in PBEsol, crystals that were too anharmonic for this method or had imaginary modes came out at 0.3 to 4 times the measured value."}, "notes": ["The crystal is taken as perfectly ordered, and any mixing of its elements on one kind of site, as in a solid solution, would usually lower the conductivity, and greatly if their masses differ widely.", "Wavevectors q are in the reciprocal axes of the conventional cell.", "The vibrations are calculated without spin–orbit coupling, which can shift them with such heavy atoms.", "The remaining notes are on the crystal's structure and ground state.", "With spin–orbit coupling a gap in r²SCAN is usually too narrow, so it needn't be nearer the real one than the gap without."], "caution": "Some of these results are doubtful; see the notes after them.", "structure": {"cell": {"a": 5.862, "c": 14.612}, "sites": [["Bi", "6a", 0, 0, 0], ["In", "6a", 0, 0, 0.2165], ["O", "18b", 0.0931, 0.3679, 0.2753]], "relaxed_in": "r²SCAN", "starting_structure": "a calculated one from the Alexandria database"}, "values": {"conductivity_W_per_m_K": null}, "ground_state": {"method": "r²SCAN", "program": "dft", "energy_above_hull_meV_per_atom": 31, "magnetic_order": "none"}, "notes_on_the_results": {"notes": ["The conductivity isn't settled, since at 600 K the calculated widths of its phonons are on average 9.8% of their frequencies, and we trust this perturbation theory only up to 8%. The fitted force constants give no imaginary phonon.", "The solution itself came to 2.16 W/(m K), as a mean over directions. That and the figures below may be far off, and count as no values. In our tests, crystals that were too anharmonic mostly came out at 0.4 to 0.9 times their measured conductivities, but CuI at 4 times. The force constants were fitted to the forces in 142 randomly displaced supercells, with Born charges found by perturbation theory with r²SCAN.", "By direction, the solution came to 2.15 W/(m K) in the plane of a and b, and 2.19 along c.", "The heat capacity is 2.72 MJ/(m³ K). In displacements as large as classical thermal motion's, the cubic forces are 23% of the harmonic ones. The strongest bonds set that figure, which says little of a loosely held atom. Over all the modes, most of which carry little heat, the phonons' widths are on average 9.8% of their frequencies. Four-phonon collisions make 20% of the scattering of those that carry the heat.", "Half of the heat is carried by phonons below 44 cm⁻¹, and nine tenths below 167, in a spectrum that reaches 617. Half is carried by free paths of over 16 nm, in modes that hold 0.73% of the heat capacity. Half is carried by phonons that are faster than 2.1 km/s, and half by those that live longer than 7.3 ps. These medians follow whichever modes still carry the heat, so more scattering can raise them.", "By frequency, in steps of 25 cm⁻¹ from zero, the shares of the heat are 16, 45, 16, 6, 1, 3, 5, 3, 1 and 1%, with 5% above 250. By branch, counted from the lowest at each wavevector, the first 6 carry 20, 32, 25, 1, 2 and 4%, and the other 24 together 17%.", "These are the 8 modes with the largest shares of the heat on this mesh of 729 wavevectors, each with its number of equivalent wavevectors, its frequency, speed and lifetime, and their joint share: branch 3 at q = (1/9, 0, 0), ×6, 33 cm⁻¹, 4.5 km/s, 11 ps, 5.8%; branch 3 at q = (0, 0, 1/3), ×2, 30 cm⁻¹, 3.7 km/s, 36 ps, 5.0%; branch 2 at q = (1/9, 0, 1/3), ×6, 25 cm⁻¹, 2.3 km/s, 35 ps, 4.4%; branch 2 at q = (0, 1/9, 1/3), ×6, 25 cm⁻¹, 2.3 km/s, 35 ps, 4.3%; branch 2 at q = (1/9, 0, 0), ×6, 17 cm⁻¹, 2.2 km/s, 31 ps, 3.8%; branch 1 at q = (0, 1/9, 1/3), ×6, 24 cm⁻¹, 2.2 km/s, 27 ps, 3.3%; branch 3 at q = (1/9, 0, 1/3), ×6, 45 cm⁻¹, 4.0 km/s, 7.7 ps, 3.0%; branch 3 at q = (0, 1/9, 1/3), ×6, 45 cm⁻¹, 4.0 km/s, 7.3 ps, 2.9%. The modes nearest Γ also stand for the longer waves that the mesh misses, so their shares, and those of the lowest frequencies, depend on the mesh. The four-phonon rates are sampled at random, so the lifetime and share of a mode that is scattered mostly that way can be far off.", "It would be 18% higher without four-phonon scattering, the same with one isotope of each element, and the same by relaxation times, which treat every collision as resisting the flow. Tunnelling between modes gives 28% of it, or 0.62 W/(m K), which is left out of the shares of the heat above. Our own correction for the longest sound waves, which phono3py's mesh samples poorly, gives 11% of the conductivity. In grains of 100 nm, whose walls scatter every phonon, it is 1.82 W/(m K), or 84% as much. Of the heat in those grains, tunnelling aside, half is carried below 48 cm⁻¹ and nine tenths below 182, and the lowest three branches carry 70%. With the bulk crystal's tunnelling, the conductivity within such a grain is 1.85 W/(m K) along a, 1.85 along b and 1.77 along c. Tunnelling isn't calculated again for the mean values without four-phonon scattering, with one isotope of each element and in grains, but is held at 0.62 W/(m K).", "By the fitted force constants, the lowest optical mode at Γ is 81 cm⁻¹, moving the atoms mostly perpendicular to c, with 84% of its kinetic energy on Bi and 10% on In; and the lowest mode of the waves that double the cell, at q = (1/2, 0, 1/2), is 51 cm⁻¹, with 66% of its kinetic energy on Bi, 20% on In and 14% on O.", "At 600 K its phonons are strongly damped. Heat then also shifts their frequencies, which is left out, and can change the value by a third or more.", "A separate calculation of its harmonic spectrum, by frozen waves, found no imaginary mode at its own wavevectors.", "The remaining notes are on the crystal's structure and ground state.", "Without spin–orbit coupling, a wide gap in r²SCAN of an oxide of Bi is typically within about 10% of the measured edge of absorption."]}, "run_times": {"this_property": ["Drawing of randomly displaced supercells: 2 s on 4 vCPUs (Intel Xeon).", "r²SCAN single point, 132 runs: from 9 s (30 atoms, 6 k-points) to 33 s (50 atoms, 6 k-points) on 4 vCPUs (AMD EPYC), summing to 42 min.", "r²SCAN single point, 14 runs (50 atoms): from 8 s to 15 s (both of those: 2×2×2 k-mesh) on 16 vCPUs (AMD EPYC), summing to 2.7 min.", "r²SCAN DFPT permittivity and Born charges with their ground state (10 atoms, 4×4×4 k-mesh, further k-points of its own for the field's response): 32 s on 4 vCPUs (AMD EPYC).", "phono3py and FourPhonon, phonon Boltzmann transport with three-phonon scattering and randomly sampled four-phonon processes, after a fit of force constants to given forces (10 atoms, 729 three-phonon q-points): 4.1 min on 16 vCPUs (Intel Xeon).", "Together these used 4.6 vCPU-hours."]}}